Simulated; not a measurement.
{"formula": "Fe3Co2Al3", "space_group": "R3m", "property": "magnetic ground state among collinear orders", "method": {"name": "r²SCAN", "program": "dft", "known_error": "On metals of V to Ni other than oxides and halides in our tests, it told rightly whether a magnet has a net moment or is an antiferromagnet in 82 of 96, made strong magnets' net moments 14% too large on average, and gave moments to 13 of 22 that have no magnetic order. Its competing phases and elements may have used one too. Put on one zero, their energies agreed within 0.13 meV per atom in nine of ten, but about one magnetic run in fifty ended in another state."}, "notes": ["The moments are spins alone, and a site's is that within a sphere whose radius is about 0.4 of its atom's shortest bond.", "A label such as Fe1 counts that element's sites, in the structure's order.", "r²SCAN puts the magnetic metals Cr, Fe and Co too low in energy beside many of their compounds, so one that has been made can seem unstable, most of all where that element is among its competing phases.", "r²SCAN can give a metal moments that are too large, or that the real one lacks, and can choose the wrong order."], "caution": "Some of these results are doubtful; see the notes after them.", "structure": {"cell": {"a": 4.007, "c": 19.933}, "sites": [["Fe", "3a", 0, 0, 0], ["Fe", "3a", 0, 0, 0.1225], ["Fe", "3a", 0, 0, 0.4993], ["Co", "3a", 0, 0, 0.2474], ["Co", "3a", 0, 0, 0.7512], ["Al", "3a", 0, 0, 0.3738], ["Al", "3a", 0, 0, 0.6271], ["Al", "3a", 0, 0, 0.8748]], "relaxed_in": "r²SCAN", "starting_structure": "a calculated one from the Alexandria database"}, "values": {"magnetic_order": "antiferromagnetic", "kind_of_order_is_decided_in_this_method": true, "net_moment_μB_per_formula_unit": 0.0, "site_moments_μB": {"Fe1": [0.9, -0.9], "Fe2": [2.89, -2.89], "Fe3": [2.11, -2.11], "Co1": [0.61, -0.61], "Co2": [1.01, -1.01], "Al1": [0.05, -0.05], "Al3": [0.06, -0.06]}, "list_of_orders": [{"order": "the ground state's order (spins opposed in none of the Co2–Fe2 pairs at 2.46 Å, none of the Fe2–Fe3 pairs at 2.46 Å, none of the Fe1–Fe2 pairs at 2.48 Å and all of the Fe1–Fe3 pairs at 4.09 Å)", "energy_meV_per_magnetic_atom": -2.4}, {"order": "spins opposed in none of the Co2–Fe2 pairs at 2.46 Å, none of the Fe2–Fe3 pairs at 2.46 Å, all of the Fe1–Fe2 pairs at 2.48 Å and all of the Fe1–Fe3 pairs at 4.09 Å", "energy_meV_per_magnetic_atom": 0}, {"order": "spins opposed in 1/3 of the Co2–Fe2 pairs at 2.46 Å, 1/3 of the Fe2–Fe3 pairs at 2.46 Å, none of the Fe1–Fe2 pairs at 2.48 Å and 1/3 of the Fe1–Fe3 pairs at 4.09 Å", "energy_meV_per_magnetic_atom": 36}]}, "ground_state": {"method": "r²SCAN", "program": "dft", "energy_above_hull_meV_per_atom": 112}, "notes_on_the_results": {"notes": ["By their coarse meshes of k-points, the list's energies can be several meV off.", "Spins are parallel out to 2.86 Å, and opposed in all of the Co1–Fe1 pairs at 2.88 Å and in none of the Co1–Co2 pairs at 3.99 Å.", "This is the lowest state found from 47 collinear starts. The list's distances and energies, per Fe or Co atom, are from rougher runs with fewer k-points, on the structure relaxed from parallel spins. With the two compared states relaxed and with the full k-points, this state lies 27 meV per Fe or Co atom below parallel spins. The list leaves out further states, from +59 up.", "This order ends lower than in the list, after a relaxation that shifts atoms by up to 0.04 Å."]}}